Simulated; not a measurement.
{"formula": "Ni2GeSe3", "space_group": "P-3m1", "property": "altermagnetism and spin splitting", "method": {"name": "r²SCAN+rVV10", "program": "dft", "known_error": "Its classing of a given order agreed with a second analysis for all 137 antiferromagnets in our tests, so it is as sure as the calculated order and structure."}, "notes": ["The remaining notes are on the crystal's structure and ground state.", "Without a U, r²SCAN+rVV10 can turn an insulating sulfide or selenide with moments into a metal, as r²SCAN did GaV₄S₈ in our tests, though most such metals had no gap in HSE06 either.", "r²SCAN+rVV10 can give a metal moments that are too large, or that the real one lacks, and can choose the wrong order."], "caution": "The crystal's structure or ground state is in some doubt; see the notes after the results.", "values": {"is_altermagnet": false, "largest_spin_moment_within_a_sphere_μB": 0.99}, "structure": {"cell": {"a": 7.07, "c": 4.847}, "sites": [["Ni", "1a", 0, 0, 0], ["Ni", "3e", 0.5, 0, 0], ["Ge", "2d", "1/3", "2/3", 0.3192], ["Se", "6i", 0.1752, 0.8248, 0.7483]], "relaxed_in": "r²SCAN+rVV10", "starting_structure": "a calculated one from the Alexandria database"}, "ground_state": {"method": "r²SCAN+rVV10", "program": "dft", "energy_above_hull_meV_per_atom": 86, "magnetic_order": "antiferromagnetic"}, "notes_on_the_results": {"notes": ["In the calculated order, spins are parallel out to 4.85 Å, and opposed in 2/3 of the Ni1–Ni1 pairs at 7.07 Å and in 2/3 at 8.57 Å. An element's sites are numbered as they come in the structure. The real crystal's pattern can be another.", "It isn't an altermagnet, since a translation takes one spin's atoms to the other's, which makes the two spins' bands the same at every k-point. None of the orders that were searched is one.", "The remaining notes are on the crystal's structure and ground state.", "A non-collinear magnetic order, of which none was calculated, is likely to be lower."]}}